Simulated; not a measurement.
{"formula": "CaSe2", "space_group": "C2/c", "property": "band gap", "method": {"name": "HSE06, without phonons or spin–orbit coupling, but for the values that name the coupling", "program": "dft", "known_error": "In our tests on 150 semiconductors to which it gave 1 to 4 eV, HSE06 missed the measured gap by 0.3 eV on average, and was up to about 1 eV too narrow in ionic ones."}, "notes": ["Coordinates of k are in the reciprocal axes of the conventional cell."], "structure": {"cell": {"a": 9.398, "b": 4.515, "c": 8.365, "beta": 120.62}, "sites": [["Ca", "4e", 0, 0.1252, 0.25], ["Se", "8f", 0.1555, 0.3816, 0.0343]], "relaxed_in": "r²SCAN+rVV10", "starting_structure": "a calculated one from the Alexandria database"}, "values": {"band_gap_eV": 1.19, "gap_type": "indirect", "valence_top_at": "Γ", "conduction_bottom_at": "zone-boundary point k = (0.5, 0.5, −0.5)", "least_direct_gap_eV": 1.25, "least_direct_gap_at": "zone-boundary point k = (0.5, 0.5, −0.5)", "band_gap_with_spin_orbit_eV": 1.17}, "ground_state": {"method": "r²SCAN+rVV10", "program": "dft", "energy_above_hull_meV_per_atom": 97, "band_gap_eV": 0.66, "magnetic_order": "none"}, "notes_on_the_results": {"notes": ["The gap with spin–orbit coupling is HSE06's, less the 0.02 eV that the coupling takes from the gap in r²SCAN on this structure."]}, "run_times": {"this_property": ["HSE06 single point with band energies (6 atoms, 96 k-points, bands at 3 k-points): 19 s on 16 vCPUs (AMD EPYC).", "r²SCAN single point, 2 runs (6 atoms): 4 s (60 k-points) and 10 s (240 k-points) on 4 vCPUs (AMD EPYC).", "r²SCAN single point with band energies (6 atoms, 192 k-points, bands at 216 k-points): 7 s on 16 vCPUs (AMD EPYC).", "r²SCAN single point with band energies, 3 runs (6 atoms, 192 k-points): from 9 s (bands at 15 k-points) to 11 s (bands at 58 k-points) on 4 vCPUs (AMD EPYC), summing to 30 s.", "r²SCAN+SOC single point with band energies (6 atoms, 96 k-points, with a search for the band edges over many further k-points): 10 s on 16 vCPUs (AMD EPYC).", "Together these used 13 vCPU-minutes.", "Of these, the runs added for a study of the band edges with spin–orbit coupling (methods run: r²SCAN, r²SCAN+SOC) used 7.5 vCPU-minutes.", "A calculation may also rest on runs that weren't added for it."]}}